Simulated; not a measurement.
{"formula": "YCuSn", "space_group": "Pnma", "property": "Mössbauer parameters", "of": {"nucleus": "119Sn"}, "method": {"name": "r²SCAN", "program": "dft", "known_error": "In our tests its isomer shifts missed 27 measured ones by 0.12 mm/s on average, and its splittings were typically a quarter off, and too large for tin(II)."}, "notes": ["The parameters are for atoms at rest. Velocities are for the γ ray of 23.87 keV. The splitting has the sign of eQVzz, for the excited level's tabulated quadrupole moment Q of −132 mb (Stone, IAEA, INDC(NDS)-0833, 2021).", "The isomer shift is against CaSnO₃ or SnO₂, from the density at the nucleus by a straight line that is fitted to the measured shifts of 27 sites. How well it ranks similar crystals hasn't been tested.", "Spin–orbit coupling is left out, which can move the gradients at and beside Sn. In our tests it moved some heavy elements' by next to nothing, and Bi's in Bi₂Se₃ by over half."], "caution": "The crystal's structure or ground state is in some doubt; see the notes after the results.", "structure": {"cell": {"a": 7.346, "b": 4.505, "c": 7.76}, "sites": [["Y", "4c", 0.0044, 0.25, 0.2166], ["Cu", "4c", 0.3181, 0.25, 0.9193], ["Sn", "4c", 0.219, 0.25, 0.5904]], "relaxed_in": "r²SCAN", "starting_structure": "a calculated one from the Open Quantum Materials Database"}, "values": {"sites": {"Sn": {"isomer_shift_mm_per_s": 1.63, "quadrupole_splitting_mm_per_s": -0.5, "Vzz_1e21_V_per_m2": 6.0, "asymmetry": 0.26, "Vzz_axis": "at 67° to its shortest bond (to Cu)"}}}, "ground_state": {"method": "r²SCAN", "program": "dft", "energy_above_hull_meV_per_atom": 40, "magnetic_order": "none"}, "notes_on_the_results": {"notes": ["By Löwdin's projections, Sn's valence shell holds 1.37 s and 3.48 p electrons, of which the p orbital along the axis of Vzz holds 1.12 electrons, and the two across it 1.18 each on average. These counts move charge from anions to cations, so they compare only between sites with like neighbours, and to about 0.03 electron. In our tests an imbalance of under 0.2 electron followed the gradient poorly. In a few test crystals an s electron was worth about +3.6 mm/s of shift, and a p electron −0.4.", "The remaining notes are on the crystal's structure and ground state.", "The crystal lies 40 meV per atom above another structure of this formula, one from our own calculations in space group F-43m."]}, "run_times": {"this_property": ["r²SCAN single point with electric field gradients, 2 runs (12 atoms): 13 s (350 k-points) and 20 s (672 k-points) on 16 vCPUs (Intel Xeon).", "r²SCAN single point (12 atoms, 350 k-points): 27 s on 16 vCPUs (Intel Xeon).", "Together these used 16 vCPU-minutes."]}}